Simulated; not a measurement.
{"formula": "HgCdTe2", "space_group": "I-42d", "property": "refractive index and optical absorption", "method": {"name": "r²SCAN with spin–orbit coupling, by independent particles, with the shift that would give HSE06's gap without the coupling, and without excitons, local fields or phonons", "program": "dft"}, "notes": ["Optical spectrum by independent particles, in the DFT code with r²SCAN and spin–orbit coupling, on the structure that r²SCAN+rVV10 relaxed, without excitons, local fields or phonons. Each transition is smeared by 0.1 eV, which limits how well an onset is placed.", "The remaining notes are on the crystal's structure and ground state.", "The ground state's two gaps alone don't show whether spin–orbit coupling has inverted the bands.", "With spin–orbit coupling a gap in r²SCAN+rVV10 is usually too narrow, unless the bands are inverted, so it needn't be nearer the real one than the gap without."], "caution": "Some of these results are doubtful; see the notes after them.", "structure": {"cell": {"a": 6.517, "c": 13.057}, "sites": [["Hg", "4a", 0, 0, 0], ["Cd", "4b", 0, 0, 0.5], ["Te", "8d", 0.251, 0.25, 0.125]], "relaxed_in": "r²SCAN+rVV10", "starting_structure": "a calculated one from the Open Quantum Materials Database"}, "values": {"refractive_index_at_589_nm": null, "onset_of_direct_absorption_at_1_per_μm_eV": null}, "ground_state": {"method": "r²SCAN+rVV10", "program": "dft", "energy_above_hull_meV_per_atom": 5, "magnetic_order": "none"}, "notes_on_the_results": {"notes": ["Since the unshifted direct gap with the coupling is so narrow, none of the figures in these notes is given as a value.", "Every transition is moved up by 0.38 eV, which without the coupling would make the least direct gap 0.75 eV, as in HSE06. The coupling narrows r²SCAN's least direct gap by 0.25 eV, to 0.12 eV, which the shift makes 0.50 eV. It narrows r²SCAN's band gap by 0.25 eV, and the same change turns the 0.75 eV in HSE06 into 0.50 eV.", "Averaged over polarisations, absorption reaches 1 per μm (10⁴ cm⁻¹) at 0.50 eV, which is at the band gap of 0.50 eV, and 10 per μm at 2.04 eV. At 589 nm (2.10 eV) it is 12 per μm.", "Up to 8 eV, the mean ε₂ has peaks of 8.9 at 2.8 eV, 11 at 5.2 eV and 8.1 at 6.3 eV.", "With the ions held, the mean permittivity is 12.25 in the static limit, for a long-wave index of 3.50. At 589 nm the mean refractive index is 3.48 (3.47 across c and 3.49 along c), with a birefringence of 0.018. That photon's energy lies above the direct gap, so the index there is the real part of a complex one, and can change fast with the wavelength. The mean index rises by 0.1620 from 656 to 486 nm, for an Abbe number of 15.3, which doesn't count, since the crystal absorbs at or near those wavelengths.", "Sunlight (AM1.5G) offers 66.7 mA/cm² above the band gap of 0.50 eV, of which a film 500 nm thick on a mirror, with no reflection at its front, absorbs 63.0. With only the radiative loss of a perfect absorber with that gap, the film's efficiency would be 14.1%.", "Without the coupling, by the same functional and shift, absorption would reach 1 per μm at 0.75 eV, which is at its band gap of 0.75 eV; at 589 nm the absorption would be 10 per μm and the index 3.34; the film's efficiency would be 23.8%.", "The shift exceeds the unshifted direct gap with the coupling, so the strength of the absorption near the edge is uncertain. With the coupling the unshifted direct gap is under 0.15 eV. In this sum one k-point at so narrow a gap stands for its whole cell of the mesh, or is missed, so the absorption near the edge and the permittivity can be out several times over.", "The remaining notes are on the crystal's structure and ground state.", "In r²SCAN+rVV10, a gap as narrow as this crystal's is often half the real one, or less."], "on_the_method": {"known_error": "Our tests don't cover a spectrum that fails its checks."}}, "run_times": {"this_property": ["r²SCAN single point, 2 runs (8 atoms): 7 s (32 k-points) and 12 s (147 k-points) on 4 vCPUs (AMD EPYC).", "r²SCAN single point with band energies, 3 runs (8 atoms, 75 k-points): from 9 s (bands at 3 k-points) to 23 s (bands at 61 k-points) on 4 vCPUs (AMD EPYC), summing to 42 s.", "HSE06 single point (8 atoms, 75 k-points): 19 s on 16 vCPUs (AMD EPYC).", "r²SCAN+SOC single point with band energies (8 atoms, 75 k-points, with a search for the band edges over many further k-points): 26 s on 16 vCPUs (AMD EPYC).", "r²SCAN+SOC ground state and band symmetries (8 atoms, 4×4×4 k-mesh): 33 s on 16 vCPUs (AMD EPYC).", "r²SCAN+SOC single point with independent-particle optics (8 atoms, 147 k-points, 3,969-point k-mesh for the optics, 96 empty bands): 33 min on 16 vCPUs (AMD EPYC).", "r²SCAN single point with independent-particle optics (8 atoms, 147 k-points, 3,969-point k-mesh for the optics, 48 empty bands): 3.0 min on 16 vCPUs (AMD EPYC).", "r²SCAN single point with independent-particle optics (8 atoms, 147 k-points, 48 empty bands): 6.8 min on 4 vCPUs (AMD EPYC).", "Together these used 10 vCPU-hours."]}}